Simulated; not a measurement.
{"formula": "MnPtGa", "space_group": "P6_3/mmc", "property": "relaxed structure and ground state", "method": {"name": "optB88-vdW", "program": "VASP 6.6.1", "in_general": "The crystal is relaxed with density functional theory in VASP, a plane-wave PAW code, using optB88-vdW, a nonlocal van der Waals functional, with spin. DFT starts from a learned potential's guess (PET-MAD or PET-OMat) where that lies near the starting structure, and from the starting structure too where the guess goes far. A few collinear magnetic orders are tried wherever a moment survives, and the relaxation keeps the starting symmetry unless such an order lowers it. All this is at 0 K, for perfectly ordered crystals, without zero-point energy, spin–orbit coupling or a Hubbard U. VASP gives the energies, forces and stresses, and our own optimiser moves the atoms and the cell, with the stress corrected for the finite cutoff.", "caveats": ["This functional's exchange is a GGA's, which makes a magnetic insulator's gap far too narrow, or closes it. In our test rev-vdW-DF2 gave NiCl₂ 1.0 eV, where HSE06 gave 4.2."]}, "notes": ["This functional's exchange is a GGA's, which makes a magnetic insulator's gap far too narrow, or closes it. In our test rev-vdW-DF2 gave NiCl₂ 1.0 eV, where HSE06 gave 4.2."], "structure": {"cell": {"a": 4.345, "c": 5.529}, "sites": [["Mn", "2a", 0, 0, 0], ["Pt", "2c", "1/3", "2/3", 0.25], ["Ga", "2d", "1/3", "2/3", 0.75]], "relaxed_in": "optB88-vdW", "starting_structure": "a measured one from the Crystallography Open Database", "before_relaxation": {"space_group": "P6_3/mmc", "cell": {"a": 4.328, "c": 5.576}, "sites": [["Mn", "2a", 0, 0, 0], ["Pt", "2c", "1/3", "2/3", 0.25], ["Ga", "2d", "1/3", "2/3", 0.75]]}}, "values": {"volume_Å3_per_atom": 15.06, "density_g_per_cm3": 11.75, "formation_energy_eV_per_atom": -0.415, "band_gap_eV": 0.0, "magnetic_order": "antiferromagnetic", "net_spin_moment_μB_per_formula_unit": 0.0, "largest_atomic_spin_moment_μB": 3.59}, "measured": ["Measured at an unlisted temperature: a = 4.328 Å and c = 5.576 Å (Journal of the Less-Common Metals 99, 125, 1984; COD 1523336). The relaxed volume is 0.1% smaller."], "notes_on_the_results": {"notes": ["Relaxed MnPtGa: space group P6_3/mmc, 6 atoms in the primitive cell, 15.06 Å³ per atom, 11.75 g/cm³", "Neighbours: Mn has 2 Mn at 2.76 Å, 6 Pt at 2.86 Å and 6 Ga at 2.86 Å. Pt has 5 Ga (3 at 2.51 and 2 at 2.76 Å) and 6 Mn at 2.86 Å. Ga has 5 Pt (3 at 2.51 and 2 at 2.76 Å) and 6 Mn at 2.86 Å. The shortest Pt–Pt distance is 3.73 Å and Ga–Ga 3.73 Å.", "Formation energy: −0.415 eV per atom, from antiferromagnetic γ-Mn (space group I4/mmm, not its usual form), fcc Pt (space group Fm-3m) and α-Ga (space group Cmce).", "Magnetism: antiferromagnetic, with no net moment. Spins are opposed in half of the Mn–Mn pairs at 2.76 Å. The spins form (001) layers 2.8 Å apart, two up and two down. The moments within atomic spheres, whose radii are about 0.4 of each atom's shortest bond and so grow with it, are Mn ±3.59; Pt ±0.11 and 0.00; Ga ±0.05 and 0.00 μB.", "This is the lowest state found from seven collinear starts. On the structure relaxed from parallel spins, rougher runs with fewer k-points give the states these energies in meV per Mn, by the share of Mn–Mn pairs that are opposed: this order (half at 2.74 Å and none at 4.35 Å), −6.6; all at 2.74 Å and none at 4.35 Å, −2.2; parallel, 0; none at 2.74 Å and 1/3 at 4.35 Å, +9.8. With each relaxed and with the full k-points, this state lies 18.9 meV per Mn below parallel spins. The list leaves out further states, from +47 up.", "Band gap (optB88-vdW): none, so it is a metal. The density of states at the Fermi level, averaged over about 0.1 eV, is 0.55 per eV per atom."]}, "run_times": {"this_calculation": ["VASP, optB88-vdW single point, 12 runs (spin-polarised): from 42 s (6 atoms, 100 k-points, light settings) to 4.6 min (12 atoms, 324 k-points) on 16 vCPUs, summing to 32 min.", "VASP, optB88-vdW single point (24 atoms, 96 k-points, spin-polarised, light settings): 7.8 min on 32 vCPUs (Intel Xeon).", "The learned potential PET-OMat, finite-difference Hessian to precondition DFT's relaxation, 5 runs: from 9 s (6 atoms) to 10 s (12 atoms) on 4 vCPUs (AMD EPYC), summing to 48 s.", "VASP, optB88-vdW relaxation, 5 runs (spin-polarised): from 2.1 min (6 atoms, 294 k-points, 2 steps) to 15 min (12 atoms, 147 k-points, 3 steps) on 16 vCPUs, summing to 43 min.", "VASP, optB88-vdW single point with band energies (12 atoms, 324 k-points, bands at 71 k-points, spin-polarised): 8.3 min on 16 vCPUs (AMD EPYC).", "Together these used 27 vCPU-hours."]}}